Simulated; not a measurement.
{"formula": "K2NiTiS4", "space_group": "C2/c", "property": "effective masses", "method": {"name": "r²SCAN+rVV10 without spin–orbit coupling or phonons, as the bare bands' conductivity masses, averaged over each edge's carriers at 300 K", "program": "The DFT code and BoltzTraP2 26.3.1"}, "notes": ["A carrier's mass is the harmonic mean over directions.", "The distance to the next band is the least at one k-point, among the states within 0.1 eV of the edge.", "The moments are held in their order, which a real crystal may have lost at 300 K. Another order, even of nearly the same energy, can halve or double a heavy mass.", "Values are capped at 50 mₑ. A heavier mass is only rough, and the interpolation's noise can make it far too light.", "The remaining notes are on the crystal's structure and ground state.", "Without a U, the gap in r²SCAN+rVV10 of a compound with moments on an open d shell can be several times too narrow.", "r²SCAN+rVV10 can choose the wrong magnetic order, or give one to a crystal that really has none."], "caution": "Some of these results are doubtful; see the notes after them.", "values": {"electron_mass_mₑ": 28, "electron_masses_by_direction_mₑ": {"along c": 12, "normal to the bc plane": "over 50", "along b": "over 50"}, "electron_density_of_states_mass_mₑ": 18, "effective_density_of_conduction_states_at_300_K_per_cm3": 2e+21, "distance_to_the_next_conduction_band_of_its_spin_eV": 0.0, "hole_mass_mₑ": 10, "hole_masses_by_direction_mₑ": {"at 7° from the normal to the bc plane": 4.9, "at 7° from c": 12, "along b": "over 50"}, "hole_density_of_states_mass_mₑ": 10, "effective_density_of_valence_states_at_300_K_per_cm3": 8e+20, "distance_to_the_next_valence_band_of_its_spin_eV": 0.0}, "structure": {"cell": {"a": 5.574, "b": 22.778, "c": 6.954, "beta": 113.32}, "sites": [["K", "4e", 0, 0.0529, 0.25], ["K", "4e", 0, 0.6957, 0.25], ["Ni", "4e", 0, 0.3695, 0.25], ["Ti", "4e", 0, 0.8753, 0.25], ["S", "8f", 0.1407, 0.1798, 0.5466], ["S", "8f", 0.1466, 0.4284, 0.0555]], "relaxed_in": "r²SCAN+rVV10", "starting_structure": "a calculated one from the Alexandria database"}, "ground_state": {"method": "r²SCAN+rVV10", "program": "dft", "energy_above_hull_meV_per_atom": 50, "magnetic_order": "antiferromagnetic"}, "notes_on_the_results": {"notes": ["Electrons: 12.2 mₑ along c, 56 normal to the bc plane and 170 along b, with a harmonic mean of 28.4. Their density-of-states mass, with all bands and valleys, is 18.4 mₑ. At the edge's own wavevector, the next band of its spin lies 0.04 eV higher. Among the states within 0.1 eV of the edge, that vertical distance falls to zero.", "Holes: 4.94 mₑ at 7° from the normal to the bc plane, 12.2 at 7° from c and 130 along b, with a harmonic mean of 10.3. Their density-of-states mass, with all bands and valleys, is 10.1 mₑ. At the edge's own wavevector, the next band of its spin lies 0.19 eV lower. Among the states within 0.1 eV of the edge, that vertical distance falls to zero.", "HSE06 puts a band edge in another valley, so the masses may differ from these.", "The gap of these bands, 1.04 eV, is well under HSE06's, 2.41, but HSE06 can overstate the gaps of such compounds, so either may be the nearer.", "The magnetic cell is twice as large as the crystal's primitive cell. That folds the bands, so the next band can be the same one, brought from another wavevector.", "The remaining notes are on the crystal's structure and ground state.", "The crystal's relaxation began in space group Fddd with 16 atoms in the primitive cell, and didn't keep that symmetry."], "on_the_method": {"known_error": "We have no test on magnets or on bands as narrow as its electrons' and holes', whose masses depend strongly on the functional, and whose real carriers often hop as small polarons."}}, "run_times": {"this_property": ["r²SCAN+rVV10 single point with band energies, 8 runs (32 atoms, 60 k-points, spin-polarised): from 61 s (bands at 2 k-points) to 7.8 min (bands at 287 k-points) on 16 vCPUs (Intel Xeon), summing to 31 min.", "BoltzTraP2, band interpolation and Boltzmann transport (32 atoms, 28 bands, 524 irreducible k-points): 15 s on 4 vCPUs (AMD EPYC).", "Together these used 8.3 vCPU-hours."]}}